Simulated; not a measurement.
{"formula": "Na3Fe(NH3)(CN)5·7H2O", "space_group": "P-1", "property": "refractive index and optical absorption", "method": {"name": "r²SCAN+rVV10 by independent particles, moved to HSE06's gap, without excitons, local fields, phonons or spin–orbit coupling", "program": "dft"}, "notes": ["The onsets share the error of HSE06's gap. In our tests on eight compounds of Cr, Fe, Co or Ni without moments, HSE06's gap was always wider than the measured one, by 0.5 to 2.3 eV, about as much as it lay above plain r²SCAN's.", "Coordinates of k are in the reciprocal axes of the conventional cell.", "The remaining notes are on the crystal's structure and ground state.", "The gap in r²SCAN+rVV10 is typically 20 to 30% too narrow, by our tests."], "caution": "Some of these results are doubtful; see the notes after them.", "values": {"refractive_index_at_long_wavelengths": 1.6, "electronic_permittivity": 2.57, "refractive_index_at_589_nm": 1.62, "refractive_index_at_589_nm_by_polarisation": {"at 41° from c": 1.58, "at 49° from c": 1.64, "at 26° from a": 1.65}, "birefringence_at_long_wavelengths": 0.068, "birefringence_at_589_nm": 0.072, "abbe_number": 44, "onset_of_direct_absorption_at_1_per_μm_eV": 5.57, "onset_above_band_gap_eV": 0.06, "onset_of_direct_absorption_at_10_per_μm_eV": 5.78, "direct_absorption_at_589_nm_per_μm": 0, "efficiency_of_an_ideal_solar_cell_0.5_μm_thick_by_direct_absorption_percent": 0.0}, "structure": {"cell": {"a": 8.135, "b": 9.379, "c": 11.165, "alpha": 92.97, "beta": 102.44, "gamma": 114.12}, "sites": [["Na", "2i", 0.0052, 0.0781, 0.2612], ["Na", "2i", 0.0366, 0.3348, 0.9525], ["Na", "2i", 0.3659, 0.1273, 0.6504], ["Fe", "2i", 0.3476, 0.6215, 0.6555], ["C", "2i", 0.1355, 0.4938, 0.7056], ["C", "2i", 0.2304, 0.7537, 0.6028], ["C", "2i", 0.4428, 0.2481, 0.397], ["C", "2i", 0.4465, 0.7381, 0.8095], ["C", "2i", 0.4659, 0.4933, 0.7078], ["O", "2i", 0.0844, 0.1462, 0.6433], ["O", "2i", 0.0808, 0.3161, 0.1735], ["O", "2i", 0.1323, 0.9468, 0.1342], ["O", "2i", 0.2219, 0.6242, 0.0406], ["O", "2i", 0.3111, 0.3431, 0.9359], ["O", "2i", 0.3206, 0.0238, 0.84], ["O", "2i", 0.3357, 0.8698, 0.3312], ["N", "2i", 0.0036, 0.4174, 0.7395], ["N", "2i", 0.1567, 0.8362, 0.5761], ["N", "2i", 0.238, 0.4844, 0.4823], ["N", "2i", 0.3119, 0.1676, 0.4296], ["N", "2i", 0.4556, 0.5835, 0.2561], ["N", "2i", 0.4923, 0.1889, 0.0892], ["H", "2i", 0.0038, 0.1409, 0.5626], ["H", "2i", 0.0245, 0.383, 0.198], ["H", "2i", 0.2158, 1.0191, 0.092], ["H", "2i", 0.0931, 0.2376, 0.6932], ["H", "2i", 0.0971, 0.4407, 0.4536], ["H", "2i", 0.2134, 0.3863, 0.2025], ["H", "2i", 0.2294, 0.7668, 0.3214], ["H", "2i", 0.2188, 0.9299, 0.202], ["H", "2i", 0.2675, 0.3888, 0.4802], ["H", "2i", 0.2896, 0.5461, 0.4163], ["H", "2i", 0.3217, 0.9389, 0.3921], ["H", "2i", 0.306, 0.6818, 0.9919], ["H", "2i", 0.3037, 0.6231, 0.1182], ["H", "2i", 0.3697, 0.9452, 0.8474], ["H", "2i", 0.3744, 0.0871, 0.9225], ["H", "2i", 0.3825, 0.3045, -0.0042], ["H", "2i", 0.3909, 0.391, 0.8825]], "relaxed_in": "r²SCAN+rVV10", "starting_structure": "a measured one from the Crystallography Open Database"}, "ground_state": {"method": "r²SCAN+rVV10", "program": "dft", "energy_above_hull_meV_per_atom": 111, "magnetic_order": "none"}, "notes_on_the_results": {"notes": ["The shift to HSE06's gap, of 1.68 eV, is probably set by d or f levels. It would then be false for the other transitions, and this spectrum far from the real one.", "Every transition is moved up by 1.68 eV, which makes the least direct gap 5.56 eV, as in HSE06. The band gap in HSE06 is 5.51 eV, and without phonons nothing is absorbed between the two.", "The transition across r²SCAN+rVV10's least direct gap, at the zone-boundary point k = (0, 0, 0.5), is forbidden or nearly so: its Kane energy 2|p|²/m is under 0.01 eV. The first transition at that point whose mean Kane energy is 1 eV or more lies 1.29 eV higher.", "Some polarisation reaches 1 per μm at 5.56 eV, and at 5.66 eV all of them do, a spread of 0.10 eV. The first polarisation lies at 8° from a and the last at 32° from c, 90° apart.", "Up to 13 eV, the mean ε₂, smoothed by 0.1 eV, has 5 peaks, of which the lowest in energy and the most prominent are 0.78 at 5.8 eV, 3.1 at 7.5 eV, 2.8 at 8.9 eV and 2.9 at 10.4 eV.", "If this gap lies between the filled and the empty d levels of Fe, HSE06 may overstate it, since in pyrite it sets such levels over 1 eV farther apart than GW does (Zhang and Jiang, 2021, Front. Chem. 9, 747972). The onsets would then be too high, and the index too low.", "The remaining notes are on the crystal's structure and ground state.", "Its volume ends 6% smaller than in the measured structure from which it began."], "on_the_method": {"known_error": "In our test on pyrite, in which so large a shift was set by d levels, this method put the edge of absorption over 1 eV too high."}}, "run_times": {"this_property": ["HSE06 single point with band energies (78 atoms, 12 k-points, bands at 6 k-points): 40 s on 32 vCPUs (AMD EPYC).", "r²SCAN+rVV10 single point with independent-particle optics (78 atoms, 24 k-points, 346 bands, k·p interpolation between the k-points): 71 s on 16 vCPUs (AMD EPYC).", "r²SCAN+rVV10 single point with independent-particle optics (78 atoms, 24 k-points, 1 k-point for the optics, 126 empty bands): 58 s on 16 vCPUs (AMD EPYC).", "Together these used 56 vCPU-minutes."]}}